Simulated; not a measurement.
{"what": "Modifying a surface, as before an etch: added HF, on bare α-Al₂O₃(1-102)", "coverage": "10 HF molecules in the cell, which is 8.2 per nm², or 2 for each (1×1) cell of the unreconstructed face", "series": "The coverage changes, through 1, 2, 5, 8, 10 and 15 in the cell.", "method": "Plane-wave PAW DFT in our DFT code, with a smooth cutoff centred on 570 eV, a Γ-centred 2×2 mesh, a dipole correction, and Gaussian smearing of 0.02 eV, extrapolated to zero. Slabs and gases were relaxed in r²SCAN+rVV10. RPBE, rev-vdW-DF2 and HSE06 are single points on the r²SCAN+rVV10 structures and lattice, and of those only rev-vdW-DF2 has dispersion. The cell keeps the untreated lattice, so a modified layer can be strained. Energies have no zero-point, thermal or spin–orbit terms, and none is a barrier. Each slab's energy had a search for lower electronic states, spin-polarised ones included (a lighter one in HSE06). Each gas is the lowest of a few shapes, in each functional's own lowest spin, which needn't be the measured ground state.", "starting_surface": "Al₆₀O₉₀, over 121.7 Å². The slab was cut from the bulk crystal, with 3 layers of five planes, of which the lowest is held. Its back is bare and relaxed.", "search": "Basin hopping with short anneals, on the learned potentials PET-MAD-XS and PET-MAD-S (1.6), which have no spin, tried 38,906 structures, with the added atoms on the surface, in its bonds and beneath it. The lowest structures at a neighbouring coverage (after a further search) and with other added elements were also tried here, first on a learned potential. The surface's own atoms could move, but none was added or lost. A structure didn't count if a molecule had come off (but for a hydride that hydrogen bonds hold), if two like added atoms had bonded, if one lay among the held atoms, or if it stood over 6 Å above the starting top. DFT calculated 16 of them and relaxed 6, with PET-MAD-S choosing the optimiser's steps. The lowest in this cell needn't be the real surface's form, nor one that it can reach.", "known_errors": "This surface's values haven't been checked against measurements. On elemental metals, r²SCAN+rVV10 overbound 14 measured adatoms by a mean 12% of their bonds (0.41 eV), and RPBE erred by 5%. Against nine measured enthalpies of reactions among main-group gases, the bare electronic energies were off by a mean 2% (0.16 eV) in r²SCAN+rVV10, 8% in RPBE, 5% in rev-vdW-DF2 and 2% in HSE06. Against four of tungsten's fluorides, which also lack spin–orbit coupling, r²SCAN+rVV10 overbound by a mean 7% (0.9 eV). Removal energies haven't been checked against measurements, and aren't etch rates. They can jump by several eV between coverages, with how well the hole heals. Of about 1,600 whose remaining atoms another calculation also reached, a fifth were over 10% lower with the rest in its lowest known form. RPBE's removal energies can be far below the others'. In one test each on Si, TiN and HfO₂, relaxing the slabs in RPBE at its own volume raised them by 1, 5 and 19% (up to 0.65 eV), which closed under a fifth of that difference. A second search, twice as hard and from another seed, ended over 0.05 eV a cell above or below the first in 3 of 78 plain overlayers, and in 33 of 76 rebuilt layers. Those 33 differed by a median 3% of the mean reaction energy (0.04 eV), and four by over 10%. On the same structures and one k-point, VASP differed from our DFT code by a mean 0.7% in both 173 reaction energies (0.01 eV) and 100 removal energies (0.03 eV).", "lowest_structure_in_r²SCAN+rVV10": "The added atoms lie on the surface, and break none of its back bonds. Still whole: 0 of the 10 HF.", "reaction_energies_eV (negative is downhill)": [{"reaction": "HF(g) → HF(surface, split or whole)", "mean_from_the_starting_surface": {"r²SCAN+rVV10": -2.24, "RPBE": -1.56, "rev-vdW-DF2": -2.01, "HSE06": -1.93}, "methods_on_its_sign": "they agree", "mean_from_8_to_10_in_the_cell": {"r²SCAN+rVV10": -2.23, "RPBE": -1.36, "rev-vdW-DF2": -1.93, "HSE06": -1.87}}], "taking_off_an_atom": {"about": "The energy to take one atom of the surface into the gas, alone or with ligands from within 5 Å. PET-MAD-S ranked up to 12 unlike atoms that have enough within that reach, mostly with only their own and the nearest others, and DFT relaxed what the easiest of those left behind. That had no further search, so each value is an upper bound on its reaction's energy in this cell. A lone atom was taken from a modified site. Bonds and moves are net changes, since a like atom can drop into the hole. Only these products were tried.", "from_this_surface": [{"leaves_as": "AlF₃(g)", "its_unpaired_electrons_in_r²SCAN+rVV10": 0, "energy_eV": {"r²SCAN+rVV10": 5.24, "RPBE": 3.12, "rev-vdW-DF2": 4.6, "HSE06": 4.28}, "methods_on_the_sign": "they agree", "bonds_cut": {"Al–O": 5, "Al–F": 2}, "its_ligands": "It had 1 of its 3 ligands, and took 2 from other atoms.", "atoms_tried": 2, "largest_move_of_the_rest_Å": 1.39}, {"leaves_as": "H₂O(g)", "its_unpaired_electrons_in_r²SCAN+rVV10": 0, "energy_eV": {"r²SCAN+rVV10": 2.92, "RPBE": 1.77, "rev-vdW-DF2": 2.6, "HSE06": 2.49}, "methods_on_the_sign": "they agree", "bonds_cut": {"Al–O": 3, "O–H": 1}, "net_bonds_gained_by_the_rest": {"Al–F": 2}, "its_ligands": "It had 1 of its 2 ligands, and took 1 from other atoms.", "atoms_tried": 2, "largest_move_of_the_rest_Å": 2.64}]}, "the_modified_layer": {"about": "All in r²SCAN+rVV10, as means over each group. For the surface's own atoms, two numbers are the values before and after the modification. Bonds are judged by distance. A back bond joins two of the starting surface's atoms, other than H and terminal groups, and counts as broken once it's 25% longer or another atom has gone into it. ICOHP (more negative for a stronger covalent bond, and not a bond energy) and the bond order ICOBI come from our DFT code's own, still provisional projection, and compare only between bonds of the same elements. Bader's charges are left out where their basins are in doubt. Löwdin's depend on the projection, and show only trends.", "added_atoms": [{"atoms": "10 F, bonded to 1 Al", "height_over_those_Å": 1.53, "Bader_charge_e": -0.87, "Löwdin_charge_e": -0.54, "F–Al": {"length_Å": 1.68, "ICOHP_eV": -7.52, "ICOBI": 0.56}}, {"atoms": "10 H, bonded to 1 O", "height_over_those_Å": 0.75, "Bader_charge_e": 0.66, "Löwdin_charge_e": 0.44, "H–O": {"length_Å": 0.984, "ICOHP_eV": -9.03, "ICOBI": 0.74}}], "lowest_and_highest_added_atom_over_the_starting_top_Å": [0.81, 1.29], "mean_distance_to_the_nearest_like_added_atom_Å": {"H": 3.22, "F": 2.71}, "the_surface's_atoms": [{"atoms": "10 Al, bonded to 1 F of the added atoms", "rise_Å": 0.16, "Bader_charge_e": [2.58, 2.61], "change_of_Löwdin_charge_e": -0.01, "back_bonds_an_atom": {"before": 5.0, "kept": 5.0}, "kept_back_bonds": {"to": "O", "length_Å": [1.869, 1.945], "ICOHP_eV": [-5.0, -4.22], "ICOBI": [0.459, 0.357]}}, {"atoms": "10 O, bonded to 1 H of the added atoms", "rise_Å": 0.06, "Bader_charge_e": [-1.7, -1.54], "change_of_Löwdin_charge_e": 0.16, "back_bonds_an_atom": {"before": 3.0, "kept": 3.0}, "kept_back_bonds": {"to": "Al", "length_Å": [1.845, 1.958], "ICOHP_eV": [-5.51, -4.12], "ICOBI": [0.502, 0.344]}}], "broken_back_bonds_in_the_cell": 0}, "levels_eV": {"about": "The edges are the highest filled and lowest empty levels on the mesh, from the vacuum over the top face. The whole slab's are often states of its untreated back, so the upper half's take only levels with a third or more of their weight above about the starting slab's middle, and can jump by 1 eV or more as a level crosses that share. They are a thin slab's, which may be surface states, and aren't the bulk's ionisation energy or electron affinity.", "edges": {"r²SCAN+rVV10": {"before": {"whole_slab": [-6.56, -1.76], "upper_half": [-6.56, -1.76]}, "after": {"whole_slab": [-9.09, -4.2], "upper_half": [-9.76, -2.4]}}, "HSE06": {"before": {"whole_slab": [-7.35, -1.57], "upper_half": [-7.35, -1.57]}, "after": {"whole_slab": [-10.03, -4.15], "upper_half": [-10.72, "none near the gap"]}}}, "rise_of_the_vacuum_level_over_the_held_atoms'_potential": {"r²SCAN+rVV10": 2.5, "RPBE": 2.48, "rev-vdW-DF2": 2.35, "HSE06": 2.64}}, "other_structures": {"others_that_r²SCAN+rVV10_relaxed_to_within_0.01_to_0.2_eV_a_cell": 2, "some_with_other_sites_or_bonds (which needn't be the next lowest)": [{"r²SCAN+rVV10_energy_above_this_one_eV_a_cell": 0.04, "added_atoms": "10 H bonded to 1 O; 9 F bonded to 1 Al; 1 F bonded to 3 Al. Broken bonds of the surface's own: 2."}]}, "structure": {"about": "Relaxed in r²SCAN+rVV10, in Cartesian Å, and without its 80 deepest atoms.", "cell": [[10.798, 0.0, 0.0], [0.674, 11.272, 0.0], [0.0, 0.0, 28.0]], "added": ["F 3.93 0.71 12.28", "F 8.78 9.73 12.28", "F 5.92 2.55 12.28", "F 10.54 2.97 12.28", "F 8.35 7.06 12.28", "F 10.11 0.29 12.28", "F 6.35 5.22 12.28", "F 1.74 4.80 12.28", "F 4.17 9.31 12.28", "F 2.17 7.48 12.28", "H 6.86 8.18 11.81", "H 1.50 2.34 11.81", "H 4.43 3.67 11.81", "H 8.61 1.42 11.81", "H 10.54 9.10 11.81", "H 5.68 0.09 11.81", "H 8.11 4.59 11.81", "H 11.04 5.92 11.81", "H 2.68 10.43 11.81", "H 3.93 6.85 11.81"], "others": ["O 6.57 8.74 11.06", "O 2.13 2.41 11.06", "O 2.39 11.00 11.06", "O 4.14 4.23 11.06", "O 6.32 0.16 11.06", "O 8.33 1.98 11.06", "O 11.17 9.17 11.06", "O 4.56 6.92 11.06", "O 8.74 4.66 11.06", "O 10.76 6.49 11.06", "Al 3.26 0.91 10.75", "Al 8.11 9.93 10.75", "Al 6.46 2.10 10.75", "Al 11.32 11.11 10.75", "Al 5.68 5.42 10.75", "Al 9.87 3.17 10.75", "Al 8.89 6.61 10.75", "Al 4.70 8.86 10.75", "Al 2.28 4.35 10.75", "Al 1.50 7.68 10.75", "O 7.13 6.30 9.96", "O 6.40 3.79 9.96", "O 9.56 10.81 9.96", "O 8.83 8.30 9.96", "O 10.58 1.53 9.96", "O 4.70 1.79 9.96", "O 4.64 10.55 9.96", "O 0.52 4.05 9.96", "O 2.94 8.56 9.96", "O 2.22 6.04 9.96", "Al 10.31 9.13 9.24", "Al 1.27 2.37 9.24", "Al 3.70 6.88 9.24", "Al 4.58 3.49 9.24", "Al 5.45 0.11 9.24", "Al 7.88 4.62 9.24", "Al 8.77 1.24 9.24", "Al 0.40 5.74 9.24", "Al 2.83 10.25 9.24", "Al 7.01 8.00 9.24", "O 2.76 3.58 8.93", "O 7.21 9.91 8.93", "O 8.96 3.15 8.93", "O 9.37 5.84 8.93", "O 0.59 7.66 8.93", "O 4.78 5.40 8.93", "O 5.19 8.09 8.93", "O 6.94 1.33 8.93", "O 1.00 10.35 8.93", "O 2.35 0.89 8.93", "O 7.28 5.05 7.55", "O 7.70 7.73 7.55", "O 9.71 9.56 7.55", "O 9.46 0.97 7.55", "O 0.67 2.80 7.55", "O 1.09 5.48 7.55", "O 3.52 9.99 7.55", "O 4.85 0.54 7.55", "O 5.27 3.23 7.55", "O 3.10 7.31 7.55", "Al 2.17 4.02 7.21", "Al 7.89 9.66 7.21", "Al 8.79 6.27 7.21", "Al 1.28 7.41 7.21", "Al 4.60 8.53 7.21", "Al 5.46 5.16 7.21", "Al 6.36 1.76 7.21", "Al 9.65 2.90 7.21", "Al 11.22 10.78 7.21", "Al 3.03 0.65 7.21"]}, "beyond_DFT": {"method": "The RPA is exact exchange and the random-phase approximation's correlation on PBEsol's orbitals, in our DFT code, as single points without spin on the r²SCAN+rVV10 structures, and rSE adds renormalised single excitations. The slabs have one shifted k-point, or 2×2 where that needed a large correction, and 10 Å or more of vacuum, and the response a cutoff of 200 eV, with our DFT code's own corrections for the mesh and that cutoff. A 2×2 mesh moved three such energies by at most 2%, and six with large corrections by 1 to 22% (about 0.02 eV at most). 400 eV moved three on Si(100) by about 1%. These values haven't been checked against measurements.", "k_mesh": "1×1", "reaction": "HF(g) → HF(surface, split or whole)", "mean_from_the_starting_surface_eV": {"RPA": -2.04, "RPA+rSE": -2.17}}, "run_times": ["r²SCAN+rVV10 relaxation of the starting surface in our DFT code, with other functionals' single points (150 atoms): 1,498 s on 16 vCPUs (Intel Xeon).", "r²SCAN+rVV10 relaxations of a gas in our DFT code, with other functionals' single points, 3 runs (2 to 4 atoms): 85 to 1,851 s each on 8 vCPUs (AMD EPYC).", "relaxations with the treatment undone, on the learned potential PET-MAD-S (1.6): 32 s on 16 vCPUs (Intel Xeon).", "HSE06 single points in our DFT code, from r²SCAN+rVV10's states (150 atoms): 586 s on 32 vCPUs (Intel Xeon).", "basin hopping on the learned potentials PET-MAD-XS and PET-MAD-S (1.6), 2 runs (170 atoms): 7,123 to 8,348 s each on 16 vCPUs (Intel Xeon).", "r²SCAN+rVV10 relaxations of a coverage's candidates in our DFT code, with other functionals' single points (170 atoms): 5,790 s on 16 vCPUs (Intel Xeon).", "relaxations with a learned potential, and not DFT, 4 runs (170 atoms): 2 to 3 s each on one shared H100.", "basin hopping on the learned potentials PET-MAD-XS and PET-MAD-S (1.6) (170 atoms): 6,037 s on 32 vCPUs (Intel Xeon).", "r²SCAN+rVV10 relaxations of the surfaces that products leave behind, in our DFT code, with other functionals' single points (166 atoms): 1,342 s on 16 vCPUs (Intel Xeon).", "HSE06 single points in our DFT code, from r²SCAN+rVV10's states (170 atoms): 82 s on one H100.", "the RPA on PBEsol's orbitals, in our DFT code, 2 runs (150 to 170 atoms): 50 to 52 s each on one H100.", "the RPA on PBEsol's orbitals, in our DFT code (2 atoms): 10 s on one H200."]}